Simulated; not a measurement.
{"formula": "Yb(CO3)F", "space_group": "P-62m", "property": "a calculation that gave no result", "of": {"calculation": "a core-hole calculation", "settings": {"element": "C"}}, "method": {"name": "a core-hole calculation in r²SCAN, for the crystal as relaxed in r²SCAN", "program": "VASP 6.6.1"}, "notes": ["The remaining notes are on the crystal's structure and ground state.", "r²SCAN binds trivalent Yb too weakly, by about 0.6 eV for each Yb atom beyond its usual error, and divalent YbCl₂ by 0.4, in our tests against measurement. It also puts Yb's filled 4f levels too high, which narrows the gap of a compound of divalent Yb or closes it.", "r²SCAN can give a metal moments that are too large, or that the real one lacks, and can choose the wrong order."], "caution": "The crystal's structure or ground state is in some doubt; see the notes after the results.", "structure": {"cell": {"a": 6.815, "c": 4.737}, "sites": [["Yb", "3f", 0.3216, 0, 0], ["C", "3g", 0.605, 0, 0.5], ["O", "3g", 0.4169, 0, 0.5], ["O", "6i", 0.6942, 0, 0.2638], ["F", "1a", 0, 0, 0], ["F", "2c", "1/3", "2/3", 0]], "relaxed_in": "r²SCAN", "starting_structure": "a guess, made by putting other elements into another crystal's structure, and relaxing or resizing it with learned potentials"}, "ground_state": {"method": "r²SCAN", "program": "our DFT code", "energy_above_hull_meV_per_atom": 0, "magnetic_order": "ferrimagnetic", "kind_of_order_is_decided_in_this_method": false}, "notes_on_the_results": {"notes": ["It was stopped before it finished.", "The remaining notes are on the crystal's structure and ground state.", "The magnetic order is undecided, since the lowest states are too close to rank with confidence.", "A distortion to a lower symmetry shifts atoms by up to 0.05 Å, which is averaged out in the structure that is given.", "With an open 4f shell on Yb, the crystal may really have a gap: in our tests r²SCAN left none in NaYbS₂, to which HSE06 gave 2.2 eV."]}, "run_times": {"this_calculation": ["VASP, r²SCAN ground state with its core levels, unfinished (36 atoms, 240 k-points, spin-polarised): 16 h on 16 vCPUs (Intel Xeon)."]}}